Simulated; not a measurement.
{"formula": "OsTe2", "space_group": "Pa-3", "property": "the band gap as a Kohn–Sham gap plus an explicit derivative discontinuity", "method": {"name": "the GLLB-SC potential, starting from the crystal as relaxed in r²SCAN", "program": "GPAW 26.7.0", "run_in": "GLLB-SC", "in_general": "Kuisma and colleagues' potential (2010) models exact exchange, and jumps when an electron is added. It runs self-consistently on the ground state's structure, in any antiferromagnetic order, without spin–orbit coupling. Against measured gaps (Tran and Blaha's list, 2017), at measured cells, ours err by 0.35 eV without bias for 29 common s–p semiconductors. They average 0.8 eV too high for 19 wide-gap insulators, and 0.9 too low for four copper(I) compounds. GPAW gives the levels and the discontinuity, and our own scripts find the band edges. Any check in JDFTx uses pseudopotentials from an atomic solver of our own, since it can't read GPAW's files."}, "structure": {"cell": {"a": 6.441}, "sites": [["Os", "4a", 0, 0, 0], ["Te", "8c", 0.3729, 0.3729, 0.3729]], "relaxed_in": "r²SCAN", "starting_structure": "a measured one from the Crystallography Open Database"}, "values": {"band_gap_in_GLLB-SC_in_eV": 0.43, "excess_of_the_least_direct_gap_over_the_band_gap_in_GLLB-SC_in_eV": 0.18}, "notes_on_the_results": {"notes": ["Band gap in GLLB-SC, by GPAW, on the structure that r²SCAN gave: 0.43 eV, indirect, from a point near k = (0.33, 0, 0) to Γ. The least direct gap is 0.60 eV, at Γ. Here k is in the reciprocal axes of the conventional cell.", "The Kohn–Sham levels lie 0.29 eV apart, and the derivative discontinuity raises the empty ones by 0.14 eV.", "Band gap in r²SCAN itself, by our DFT code in the ground state: none, or under 0.05 eV, as the valence and conduction bands touch or nearly do. The valence bands' top is at a point near k = (0.36, 0, 0), and the conduction bands' bottom at Γ."]}, "run_times": {"this_calculation": ["GPAW, GLLB-SC ground state and band-edge search (12 atoms, 5×5×5 k-mesh): 3.3 min on 16 vCPUs (AMD EPYC)."]}}